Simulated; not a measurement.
{"formula": "YFeAl3", "space_group": "Pnma", "property": "altermagnetism and spin splitting", "method": {"name": "r²SCAN", "program": "dft", "known_error": "Its classing of a given order agreed with a second analysis for all 137 antiferromagnets in our tests, so it is as sure as the calculated order and structure."}, "notes": ["The remaining notes are on the crystal's structure and ground state.", "r²SCAN puts the magnetic metals Cr, Fe and Co too low in energy beside many of their compounds, so one that has been made can seem unstable, most of all where that element is among its competing phases.", "r²SCAN can give a metal moments that are too large, or that the real one lacks, and can choose the wrong order."], "values": {"is_altermagnet": false, "largest_spin_moment_within_a_sphere_μB": 1.99, "best_other_order_less_best_altermagnet_meV_per_magnetic_atom": -75}, "structure": {"cell": {"a": 8.284, "b": 3.973, "c": 10.881}, "sites": [["Y", "4c", 0.1885, 0.25, 0.0089], ["Fe", "4c", 0.1248, 0.25, 0.3588], ["Al", "4c", 0.0494, 0.25, 0.5821], ["Al", "4c", 0.3484, 0.25, 0.7227], ["Al", "4c", 0.3957, 0.25, 0.2769]], "relaxed_in": "r²SCAN", "starting_structure": "a calculated one from the Alexandria database"}, "ground_state": {"method": "r²SCAN", "program": "dft", "energy_above_hull_meV_per_atom": 88, "magnetic_order": "antiferromagnetic"}, "notes_on_the_results": {"notes": ["In the calculated order, spins are parallel out to 3.97 Å, and opposed in all of the Fe–Fe pairs at 4.20 Å and in none at 4.77 Å. The real crystal's pattern can be another.", "It isn't an altermagnet, since an inversion takes one spin's atoms to the other's, which makes the two spins' bands the same at every k-point. Of the orders that were searched, the best altermagnet lies 75 meV per Fe higher. That compares the best order of each sort on the structure and k-points of the search's rougher runs, and so leaves out what each gains by relaxing."]}}